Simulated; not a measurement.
{"material": "amorphous SiO₂/largely crystalline HfO₂ with an oxide layer of 50% Sm and 50% V", "family": "dipole layers between amorphous silica and largely crystalline hafnia", "design": {"dopant": "Sm", "codopant": "V", "share": 50}, "added_cations_1e14_per_cm2": {"Sm": 3.63, "V": 3.63}, "method": "Learned potentials made this structure. NEP89 quenched the two films, and PET-MAD relaxed them, and then, with every mass set to 25 u, melted the middle of the stack at 5000 K, held it at 3200 K for 4.5 ps, cooled it to 1400 K in 9 ps and then to 100 K, and relaxed it. r²SCAN in our DFT code at 500 eV (PAW, Γ point, dipole correction) then relaxed it for up to 12 steps, towards 0.12 eV/Å. Atoms tagged 0 stayed where the potentials put them, and those tagged 2 moved as one body. The undoped stacks' and crystalline oxides' values were calculated beforehand in our DFT code, with the same PAW files. A threshold shift is the vacuum step of a blank, which is the same stack with a layer of HfO₂, less this stack's. The learned potential is poor for open 4f shells, so it melted Y in place of Sm, and only the DFT relaxation tells the two apart. There Sm is trivalent, with its 4f electrons held in the core, so their levels are left out of the gap.", "check_against_measurements": "This method missed its check: for six elements, differences between mean shifts were 0.32 V off, where 0.25 was allowed and predicting no change gives 0.44. That supports a large change's direction, and not its size. The other quantities are unchecked. No measured shift was compared for Sm. No measured shift was compared for V.", "limits": "There is no silicon channel, gate metal or fixed charge, and the layer was put at the interface by hand. The potentials have no explicit long-range electrostatics. PET-MAD's energies favour large dipoles more than r²SCAN's do, so it probably exaggerates differences between layers. The slab's free faces can set its gap. The melt's height is fixed by an assumed volume for each oxide, which the added thickness mostly repeats.", "note": "This is one small glass. Its step scatters from glass to glass by 0.6 to 1.2 V, depending on the layer, so only the mean of many is a prediction. A state's shares are as our DFT code divides it among the atoms, and another division would give other shares.", "caution": "Some of these results are doubtful; see the notes after them.", "zero_of_the_shifts": "The blank only adds HfO₂ to HfO₂, which should shift nothing, yet its vacuum step lies 0.26 ± 0.05 V from that of the stack with no layer, for an unknown cause. So the zero of these shifts is unsure by about that much, and those from the blank were mostly more negative than the measured ones. This layer's mean shift is negative from the blank and positive from the stack with no layer, so the calculation doesn't show which way it moves a threshold.", "threshold_shift_of_all_cells_V": {"mean": -0.241, "standard_error": 0.066, "cells": 127, "mean_from_the_stack_with_no_layer": 0.026}, "r2SCAN": {"vacuum_step_hafnia_less_silica_eV": -1.477, "slab_gap_eV": 2.247, "highest_filled_state_shares": {"O": 0.95, "Si": 0.0, "Hf": 0.05, "V": 0.0, "Sm": 0.0}, "lowest_empty_state_shares": {"O": 0.24, "Si": 0.01, "Hf": 0.01, "V": 0.73, "Sm": 0.0}, "threshold_shift_V": 0.387, "largest_force_left_eV_per_angstrom": 0.845, "dopants": {"Sm": {"effective_coordination_number": 5.88, "oxygen_bond_angstrom": 2.337, "share_of_its_oxygens_on_Si": 0.17, "share_of_its_oxygens_on_Hf": 0.61}, "V": {"effective_coordination_number": 3.92, "oxygen_bond_angstrom": 1.713, "share_of_its_oxygens_on_Si": 0.31, "share_of_its_oxygens_on_Hf": 0.31}}, "Si_O_Si_bridges": 45, "oxygens_on_one_Si": 7, "O_O_bonds": 0}, "structure_from_the_learned_potentials": {"cell_angstrom": [10.5, 10.5, 30.0], "elements": "O O O Si O O Si Si O O O O O O Si O O Si Si O O O Si O O Si Si Si Si O O O Si Si O O O O O O O O O Si O Si O O O O O O Si Si Si O Si O Si O Si O O Si O Si Si O O O O O O O Hf Hf O O O Hf O O O Hf O Hf Hf O O O O Hf O Hf O O Hf O Hf O Hf O O Hf O Hf O O O O O O Hf O O O O Hf Hf Hf O O O O O Hf O Hf O O O Hf Hf Hf O O Hf O Hf O O O O O O O O O V O V V O Sm Sm O O O O O Sm O Sm O O O V O", "tags": "010101000100110001111001111100000010100001110011001100111000000011110011212111122111122221111111211112222122122221112211222111121211211221221121111111111111111111111111", "positions_angstrom": [[1.491, 1.993, 8.968], [2.186, 4.292, 10.272], [9.067, 2.102, 5.462], [6.046, 9.518, 10.926], [9.126, 8.83, 7.62], [2.651, 6.882, 13.214], [10.117, 4.784, 8.344], [3.852, 3.66, 6.631], [1.049, 8.034, 7.687], [5.412, 8.321, 10.083], [8.272, 7.332, 5.62], [5.706, 0.946, 8.189], [7.558, 2.12, 9.964], [0.38, 10.101, 9.149], [5.2, 6.271, 7.246], [8.322, 10.027, 5.425], [3.523, 3.583, 8.192], [0.798, 0.899, 9.98], [0.805, 4.473, 11.07], [0.575, 5.926, 11.711], [8.817, 7.228, 12.126], [2.605, 4.09, 5.719], [10.39, 8.672, 8.623], [1.977, 0.506, 11.055], [0.308, 3.025, 14.802], [8.516, 2.021, 11.285], [8.187, 1.032, 13.93], [10.316, 2.778, 13.31], [1.323, 4.971, 6.094], [8.034, 4.657, 5.816], [4.728, 7.453, 6.24], [4.507, 6.543, 8.693], [7.152, 0.854, 8.94], [3.943, 8.838, 6.536], [2.932, 7.882, 10.632], [4.949, 4.838, 6.542], [10.118, 4.459, 9.923], [9.481, 3.463, 7.64], [6.614, 1.457, 5.744], [8.233, 0.871, 7.722], [0.058, 4.29, 5.354], [7.197, 10.097, 9.923], [0.926, 3.319, 12.232], [4.024, 7.926, 9.393], [1.112, 4.947, 7.722], [1.286, 8.006, 6.074], [9.942, 1.402, 10.737], [3.769, 2.188, 10.334], [4.82, 10.1, 6.109], [6.773, 6.34, 7.507], [8.988, 3.218, 12.369], [10.096, 7.676, 9.866], [9.26, 3.594, 6.023], [5.319, 1.043, 6.599], [2.724, 3.014, 9.43], [2.812, 9.456, 13.024], [3.528, 0.984, 11.389], [9.29, 6.03, 7.705], [9.034, 8.709, 5.996], [0.013, 8.662, 5.346], [8.076, 6.075, 6.623], [2.578, 8.879, 5.686], [1.52, 6.485, 5.597], [8.101, 0.973, 6.099], [6.781, 8.967, 12.23], [2.433, 8.159, 12.19], [10.264, 7.297, 11.427], [0.755, 8.404, 12.121], [3.565, 8.89, 8.115], [4.25, 2.17, 6.203], [4.801, 0.016, 11.198], [7.628, 1.18, 12.392], [6.972, 5.464, 23.948], [7.725, 2.942, 17.932], [4.26, 5.701, 24.047], [4.741, 7.294, 20.072], [9.025, 5.876, 19.287], [2.883, 7.324, 21.092], [8.827, 8.74, 18.841], [4.376, 1.798, 24.087], [8.284, 0.349, 24.089], [3.597, 10.151, 21.875], [8.76, 6.79, 16.634], [7.467, 2.118, 19.832], [9.303, 8.776, 14.217], [7.041, 7.391, 23.261], [1.478, 3.657, 22.478], [5.338, 7.414, 24.48], [0.057, 3.581, 24.067], [7.218, 3.847, 20.742], [5.627, 7.884, 18.21], [8.392, 5.069, 17.516], [10.114, 3.381, 19.937], [9.389, 1.866, 16.913], [8.308, 1.476, 21.699], [1.532, 5.472, 15.451], [9.634, 9.171, 23.882], [0.357, 7.238, 20.719], [0.41, 5.147, 19.856], [6.502, 5.006, 16.771], [0.516, 1.635, 19.622], [8.1, 8.149, 24.654], [8.387, 6.274, 22.116], [9.25, 5.2, 23.641], [5.767, 2.047, 22.654], [1.756, 8.536, 19.793], [2.79, 2.207, 23.005], [4.97, 5.488, 22.232], [6.48, 0.251, 20.278], [2.406, 5.113, 23.484], [3.054, 0.09, 24.246], [8.559, 9.104, 22.172], [6.462, 3.969, 22.499], [0.832, 8.19, 18.116], [2.558, 2.011, 19.856], [6.052, 0.479, 17.605], [10.333, 6.86, 24.127], [4.249, 9.028, 23.717], [1.545, 3.694, 16.474], [9.811, 8.517, 16.866], [4.707, 3.748, 24.562], [5.568, 0.108, 24.207], [8.095, 3.388, 23.546], [7.409, 9.123, 16.669], [6.794, 7.746, 20.322], [6.909, 9.312, 18.683], [5.236, 2.586, 19.297], [9.461, 1.893, 23.424], [9.884, 3.962, 16.903], [0.282, 0.443, 24.034], [9.954, 10.46, 16.28], [3.445, 3.871, 19.252], [6.904, 0.208, 22.581], [8.772, 7.542, 20.525], [4.476, 5.573, 19.295], [2.953, 7.441, 23.943], [1.763, 0.311, 22.514], [0.84, 2.014, 17.623], [1.369, 6.918, 22.735], [5.874, 8.862, 22.314], [0.472, 1.88, 21.895], [0.108, 5.169, 22.078], [0.911, 8.887, 22.85], [3.677, 9.009, 19.318], [8.076, 1.979, 15.245], [7.07, 7.206, 14.279], [2.384, 0.706, 15.19], [2.168, 4.48, 20.791], [7.957, 8.21, 13.341], [1.126, 10.293, 20.464], [3.566, 1.699, 14.59], [2.307, 6.876, 14.981], [3.768, 6.871, 15.772], [5.66, 2.914, 17.028], [4.21, 0.574, 19.956], [5.054, 9.232, 15.561], [3.486, 3.365, 17.338], [9.129, 1.095, 18.858], [3.622, 1.637, 12.86], [7.268, 10.256, 14.392], [0.877, 9.915, 14.146], [1.146, 8.139, 15.432], [5.954, 7.083, 16.217], [9.868, 1.1, 13.524], [1.631, 4.769, 18.316], [5.185, 1.439, 15.356], [6.204, 10.292, 15.874], [3.055, 3.232, 14.936]]}, "structure_after_r2SCAN": {"cell_angstrom": [10.5, 10.5, 30.0], "elements": "O O O Si O O Si Si O O O O O O Si O O Si Si O O O Si O O Si Si Si Si O O O Si Si O O O O O O O O O Si O Si O O O O O O Si Si Si O Si O Si O Si O O Si O Si Si O O O O O O O Hf Hf O O O Hf O O O Hf O Hf Hf O O O O Hf O Hf O O Hf O Hf O Hf O O Hf O Hf O O O O O O Hf O O O O Hf Hf Hf O O O O O Hf O Hf O O O Hf Hf Hf O O Hf O Hf O O O O O O O O O V O V V O Sm Sm O O O O O Sm O Sm O O O V O", "tags": "010101000100110001111001111100000010100001110011001100111000000011110011212111122111122221111111211112222122122221112211222111121211211221221121111111111111111111111111", "positions_angstrom": [[1.491, 1.993, 8.968], [2.306, 4.194, 10.306], [9.067, 2.102, 5.462], [6.111, 9.531, 10.89], [9.126, 8.83, 7.62], [2.938, 7.252, 13.186], [10.117, 4.784, 8.344], [3.852, 3.66, 6.631], [1.049, 8.034, 7.687], [5.475, 8.333, 10.04], [8.272, 7.332, 5.62], [5.706, 0.946, 8.189], [7.454, 2.209, 9.868], [0.346, 10.107, 9.193], [5.2, 6.271, 7.246], [8.322, 10.027, 5.425], [3.523, 3.583, 8.192], [0.697, 0.971, 9.971], [0.918, 4.518, 11.024], [0.835, 6.006, 11.634], [9.015, 7.155, 12.193], [2.605, 4.09, 5.719], [10.39, 8.672, 8.623], [1.718, 0.681, 11.222], [0.147, 3.191, 14.711], [8.407, 2.187, 11.186], [8.05, 1.253, 13.828], [10.158, 2.975, 13.207], [1.323, 4.971, 6.094], [8.034, 4.657, 5.816], [4.728, 7.453, 6.24], [4.507, 6.543, 8.693], [7.152, 0.854, 8.94], [3.943, 8.838, 6.536], [2.954, 7.9, 10.513], [4.949, 4.838, 6.542], [10.187, 4.529, 9.93], [9.481, 3.463, 7.64], [6.614, 1.457, 5.744], [8.233, 0.871, 7.722], [0.058, 4.29, 5.354], [7.287, 10.11, 9.92], [0.861, 3.411, 12.221], [4.088, 7.944, 9.345], [1.112, 4.947, 7.722], [1.286, 8.006, 6.074], [9.808, 1.53, 10.624], [3.702, 1.894, 10.266], [4.82, 10.1, 6.109], [6.773, 6.34, 7.507], [8.884, 3.429, 12.223], [10.122, 7.684, 9.875], [9.26, 3.594, 6.023], [5.319, 1.043, 6.599], [2.788, 2.904, 9.434], [3.029, 9.783, 12.53], [3.45, 0.76, 11.482], [9.29, 6.03, 7.705], [9.034, 8.709, 5.996], [0.013, 8.662, 5.346], [8.076, 6.075, 6.623], [2.578, 8.879, 5.686], [1.52, 6.485, 5.597], [8.101, 0.973, 6.099], [6.906, 8.952, 12.158], [2.564, 8.327, 12.023], [10.414, 7.316, 11.415], [0.89, 8.479, 12.068], [3.565, 8.89, 8.115], [4.25, 2.17, 6.203], [4.905, 0.03, 11.18], [7.483, 1.412, 12.301], [7.417, 5.919, 23.721], [8.111, 3.284, 17.714], [4.705, 6.156, 23.821], [5.156, 7.578, 20.0], [9.41, 6.324, 19.101], [3.283, 7.696, 20.932], [9.13, 9.164, 18.598], [4.822, 2.253, 23.86], [8.729, 0.804, 23.863], [4.011, 10.542, 21.662], [9.254, 7.19, 16.468], [7.929, 2.53, 19.622], [9.335, 9.064, 14.013], [7.487, 7.846, 23.034], [1.923, 4.112, 22.252], [5.784, 7.869, 24.254], [0.503, 4.036, 23.84], [7.615, 4.275, 20.503], [6.005, 8.082, 18.137], [8.742, 5.526, 17.323], [10.46, 3.781, 19.703], [9.67, 2.264, 16.626], [8.768, 1.928, 21.477], [1.462, 5.735, 15.087], [10.08, 9.626, 23.656], [0.775, 7.677, 20.484], [0.762, 5.546, 19.645], [6.897, 5.33, 16.516], [0.877, 2.038, 19.378], [8.546, 8.604, 24.427], [8.832, 6.729, 21.89], [9.695, 5.656, 23.414], [6.212, 2.502, 22.427], [2.211, 8.94, 19.589], [3.236, 2.662, 22.778], [5.416, 5.943, 22.006], [6.936, 0.689, 20.059], [2.851, 5.568, 23.258], [3.5, 0.545, 24.02], [9.004, 9.559, 21.945], [6.907, 4.424, 22.272], [1.241, 8.69, 17.921], [2.911, 2.444, 19.514], [6.135, 0.723, 17.499], [10.778, 7.316, 23.9], [4.695, 9.482, 23.49], [1.798, 4.109, 16.335], [10.171, 8.898, 16.729], [5.152, 4.203, 24.335], [6.013, 0.563, 23.98], [8.54, 3.843, 23.319], [7.452, 9.38, 16.486], [7.216, 8.143, 20.184], [7.18, 9.622, 18.517], [5.6, 3.036, 19.034], [9.907, 2.348, 23.197], [10.201, 4.38, 16.767], [0.728, 0.898, 23.808], [10.126, 10.825, 16.016], [3.82, 4.254, 18.963], [7.349, 0.663, 22.354], [9.208, 8.001, 20.317], [4.859, 5.932, 19.11], [3.398, 7.896, 23.716], [2.209, 0.766, 22.287], [1.154, 2.409, 17.339], [1.815, 7.373, 22.509], [6.32, 9.317, 22.087], [0.916, 2.33, 21.648], [0.538, 5.604, 21.84], [1.357, 9.342, 22.623], [4.138, 9.303, 19.16], [8.006, 2.22, 15.147], [7.214, 7.322, 14.306], [2.458, 0.83, 15.014], [2.556, 4.876, 20.524], [8.082, 8.235, 13.258], [1.609, 10.72, 20.21], [3.601, 1.893, 14.478], [2.314, 7.129, 14.855], [3.612, 6.991, 15.858], [6.049, 3.219, 16.715], [4.608, 0.983, 19.649], [4.986, 9.463, 15.544], [3.827, 3.85, 17.029], [9.54, 1.469, 18.648], [3.685, 1.756, 12.774], [7.175, 10.468, 14.267], [0.867, 10.264, 13.807], [1.245, 8.469, 15.217], [5.844, 7.265, 16.14], [9.706, 1.332, 13.381], [1.973, 5.22, 18.077], [5.204, 1.641, 15.219], [6.21, 10.483, 15.79], [2.993, 3.43, 14.733]]}, "notes_on_the_results": {"known_limit": "Where our DFT code holds a lanthanide's 4f shell in the core, it uses pslibrary's PAW files with an added f projector. That projector was set by agreement with VASP, so a repeat in VASP isn't wholly independent. "}, "run_times": ["melt and quench of 2 cells with the learned potential PET-MAD, 64 runs (168 atoms): 2,203 to 5,305 s each on 4 vCPUs (AMD EPYC, Intel Xeon).", "r²SCAN relaxation in our DFT code, 128 runs (168 atoms): 153 to 782 s each on 16 vCPUs (AMD EPYC, Intel Xeon).", "HSE06 single point in our DFT code, 4 runs (168 atoms): 536 to 917 s each on 16 vCPUs (AMD EPYC)."]}